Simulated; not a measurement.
{"formula": "Sr2(SO3)(SO4)", "space_group": "Cm", "property": "refractive index and optical absorption", "method": {"name": "r²SCAN by independent particles, moved to HSE06's gap, without excitons, local fields, phonons or spin–orbit coupling", "program": "dft", "known_error": "In our tests on 54 crystals with direct gaps over 1.2 eV, it missed the refractive index measured below the gap by 3% on average, while Abbe numbers were about a quarter too high, and absorption near the edge was often only half the measured."}, "notes": ["The onsets share the error of HSE06's gap. In our tests on 19 crystals other than halides to which it gave over 6 eV, HSE06 missed the measured gap, mostly an edge of absorption, by 0.65 eV on average, and was usually too narrow.", "Coordinates of k are in the reciprocal axes of the conventional cell.", "The remaining notes are on the crystal's structure and ground state.", "The gap in r²SCAN is typically 20 to 30% too narrow, by our tests."], "values": {"refractive_index_at_long_wavelengths": 1.64, "electronic_permittivity": 2.7, "refractive_index_at_589_nm": 1.66, "refractive_index_at_589_nm_by_polarisation": {"at 11° from a": 1.62, "at 32° from c": 1.67, "along b": 1.69}, "birefringence_at_long_wavelengths": 0.064, "birefringence_at_589_nm": 0.068, "abbe_number": 61, "onset_of_direct_absorption_at_1_per_μm_eV": 6.69, "onset_above_band_gap_eV": 0.04, "onset_of_direct_absorption_at_10_per_μm_eV": 6.82, "direct_absorption_at_589_nm_per_μm": 0, "efficiency_of_an_ideal_solar_cell_0.5_μm_thick_by_direct_absorption_percent": 0.0}, "structure": {"cell": {"a": 8.354, "b": 8.654, "c": 4.893, "beta": 111.24}, "sites": [["Sr", "4b", 0, 0.2286, 0], ["S", "2a", 0.2499, 0, 0.6167], ["S", "2a", 0.7433, 0, 0.3843], ["O", "2a", 0.1758, 0, 0.2929], ["O", "2a", 0.4406, 0, 0.7246], ["O", "2a", 0.8534, 0, 0.7093], ["O", "4b", 0.1959, 0.1425, 0.728], ["O", "4b", 0.3, 0.3567, 0.2588]], "relaxed_in": "r²SCAN", "starting_structure": "a calculated one from the Alexandria database"}, "ground_state": {"method": "r²SCAN", "program": "dft", "energy_above_hull_meV_per_atom": 89, "magnetic_order": "none"}, "notes_on_the_results": {"notes": ["Every transition is moved up by 1.01 eV, which makes the least direct gap 6.69 eV, as in HSE06. The band gap in HSE06 is 6.65 eV, and without phonons nothing is absorbed between the two.", "The transition across r²SCAN's least direct gap, at the zone-boundary point k = (0.5, 0.5, 0), is weak: its Kane energy 2|p|²/m is 0.84 eV, as a mean over polarisations. The first transition at that point whose mean Kane energy is 1 eV or more lies 0.57 eV higher.", "Some polarisation reaches 1 per μm at 6.69 eV, and at 6.83 eV all of them do, a spread of 0.13 eV. The first polarisation lies along b and the last at 44° from c, 90° apart.", "Up to 14 eV, the mean ε₂, smoothed by 0.1 eV, has peaks of 1.5 at 7.2 eV, 0.88 at 7.9 eV, 3.0 at 11.8 eV and 2.9 at 13.1 eV."]}, "run_times": {"this_property": ["HSE06 single point with band energies (11 atoms, 36 k-points, bands at 5 k-points): 13 s on 16 vCPUs (AMD EPYC).", "r²SCAN single point with independent-particle optics (11 atoms, 120 k-points, 60-point k-mesh for the optics, 85 bands, k·p interpolation between the k-points): 45 s on 4 vCPUs (AMD EPYC).", "r²SCAN single point with independent-particle optics (11 atoms, 120 k-points, 1 k-point for the optics, 34 empty bands): 22 s on 4 vCPUs (AMD EPYC).", "Together these used 7.9 vCPU-minutes."]}}